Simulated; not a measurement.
{"guest": "As", "face": "NiSi(010)", "about": "As in place of Si, from the face inwards. That bears on whether it gathers at the face of a growing film of NiSi, or is buried in it. The face was cut from the crystal with a = 5.16, b = 3.36, c = 5.60 Å, with Ni and Si outermost.", "method": "Plane-wave PAW DFT in VASP 6.6.1, with its usual datasets at 450 eV. rev-vdW-DF2 made the structures, from the proposals of the learned potential PET-MAD. RPBE, BEEF-vdW and r²SCAN+rVV10 are single points on those, with all lengths scaled to each one's own lattice. The face is an ideal one, in a small cell with no other defect, and energies are electronic unless they say otherwise. The slab is Ni28Si28, 10.0 Å thick with its lowest 16 atoms held, in a cell of 0.58 nm² by 23.6 Å. Its k-mesh is 3×3 for structures and 5×5 for energies, which are extrapolated from a Gaussian smearing of 0.2 eV, and have a dipole correction. The slab's runs have no spin, and each state was tested for a magnet from one start in rev-vdW-DF2. Against rev-vdW-DF2's, lengths are +1.0% in RPBE, +0.5% in BEEF-vdW, -0.8% in r²SCAN+rVV10. The guest is counted from AsH3 less 3/2 H2, in the gas, and the atom that it replaces from solid Si, which needn't be in equilibrium with this compound.", "search": "One Si atom was replaced in each of 4 of its planes. At each site, PET-MAD relaxed 32 starts up to 1.5 Å off the site, and DFT the lowest one or two that stayed within 2.4 Å of it and left the other atoms on theirs. Any structure in which whole planes of the film had slid was set aside, even if lower, since these values are for the unfaulted film. The guest may be lower between the atoms, on top of the face, or where a neighbour has filled the site, none of which is sought here, and nor is any barrier.", "known_errors": ["Our check against measurements, mostly quoted ones, had only lone atoms in pure metals, with no halogen and only two on a lattice site. It added the interstitials' zero-point energies. For the deepest H's energy against the enthalpy of solution in the bulk, in 14 cases (H), rev-vdW-DF2 was off by a mean 0.11 eV (24% of their mean size), and by 21% in the changes between them, which met our mark. The first figure is 42% in RPBE, 52% in BEEF-vdW and 23% in r²SCAN+rVV10. For the face's state against the deepest, beside the enthalpy of segregation, in 15 cases (C, S, Si and H), rev-vdW-DF2 was off by a mean 0.29 eV (23% of their mean size), and by 56% in the changes between them, which missed our mark. The first figure is 25% in RPBE, 25% in BEEF-vdW and 30% in r²SCAN+rVV10. Those on a lattice site were off by 0.70 eV (50%) and 0.75 eV (79%), against measurements that we had marked beforehand as weak.", "In random samples, the differences between a case's states and tops moved by a mean 0.01 eV (1% of their mean size) and at most 0.10 eV, in 174 cases, with two more k-points each way in rev-vdW-DF2. Lone atoms' formation energies then moved by a mean 0.01 eV (1% of their mean size) and at most 0.14 eV, in 171 cases. The Bader charges' grid wasn't tested.", "Our DFT code, a second code with its own datasets, differed on the energies between states and tops by a mean 0.02 eV (1% of their mean size) and at most 0.14 eV, in 122 cases, and in r²SCAN+rVV10 by a mean 0.02 eV (1% of their mean size) and at most 0.15 eV, in 122 cases. It didn't repeat the formation energies.", "On lattice sites, a larger slab moved those differences in rev-vdW-DF2 by a mean 0.11 eV (13% of their mean size) and at most 0.53 eV, in 18 cases, and the formation energies by a mean 0.09 eV (5% of their mean size) and at most 0.59 eV, in 20 cases.", "Between the atoms, a larger slab moved those differences in rev-vdW-DF2 by a mean 0.08 eV (4% of their mean size) and at most 0.37 eV, in 9 cases, and the formation energies by a mean 0.05 eV (4% of their mean size) and at most 0.20 eV, in 9 cases.", "With three times the starts, on the same potential, 1 of 119 states and 1 of 15 tops were new or over 0.05 eV lower."], "sites": [{"site_under_the_outermost_atoms_Å": 0.0, "the_guest_lies": "in the site", "formation_energy_eV": {"rev-vdW-DF2": -1.26, "RPBE": -0.83, "BEEF-vdW": -1.21, "r²SCAN+rVV10": -1.17, "range": "0.43 eV, 38% of their mean size", "signs": "agree"}, "energy_over_that_at_5.0_Å_eV": {"rev-vdW-DF2": -1.14, "RPBE": -1.2, "BEEF-vdW": -1.23, "r²SCAN+rVV10": -1.22, "range": "0.09 eV, 8% of their mean size", "signs": "agree"}, "in_rev-vdW-DF2": {"move_off_the_site_Å": 0.31, "height_over_the_clean_face's_outermost_atoms_Å": 0.3, "nearest_neighbours_Å": {"Ni": [2.35, 2.39, 2.48, 2.58], "Si": [2.79]}, "bader_charge_e": -0.1, "largest_move_of_a_film_atom_Å": 0.05, "it_and_its_neighbours_Å": "As 0.00 0.00 0.30; Ni -2.30 -0.24 -0.09; Ni -1.07 2.09 -0.12; Ni 1.57 -0.15 -1.62; Ni -0.65 -1.60 -1.62; Si 0.55 1.94 -1.63"}}, {"site_under_the_outermost_atoms_Å": 1.6, "the_guest_lies": "in the site", "formation_energy_eV": {"rev-vdW-DF2": -0.14, "RPBE": 0.35, "BEEF-vdW": 0.0, "r²SCAN+rVV10": 0.05, "range": "0.49 eV, 363% of their mean size", "signs": "differ"}, "energy_over_that_at_5.0_Å_eV": {"rev-vdW-DF2": -0.02, "RPBE": -0.01, "BEEF-vdW": -0.02, "r²SCAN+rVV10": -0.01, "range": "0.01 eV, of values near zero", "signs": "too near zero to tell"}, "in_rev-vdW-DF2": {"move_off_the_site_Å": 0.07, "height_over_the_clean_face's_outermost_atoms_Å": -1.57, "nearest_neighbours_Å": {"Ni": [2.29, 2.31, 2.32, 2.4, 2.41, 2.45], "Si": [2.7, 2.78]}, "bader_charge_e": -0.03, "largest_move_of_a_film_atom_Å": 0.11, "it_and_its_neighbours_Å": "As 0.00 0.00 -1.57; Ni 0.24 -1.64 0.01; Ni -0.02 2.31 -1.60; Ni 1.54 0.77 -0.01; Ni 0.24 -1.61 -3.33; Ni -2.27 0.81 -1.62; Ni 1.51 0.77 -3.34; Si -1.97 -0.78 0.10; Si -2.02 -0.76 -3.32"}}, {"site_under_the_outermost_atoms_Å": 3.3, "the_guest_lies": "in the site", "formation_energy_eV": {"rev-vdW-DF2": -0.13, "RPBE": 0.36, "BEEF-vdW": 0.01, "r²SCAN+rVV10": 0.06, "range": "0.49 eV, 350% of their mean size", "signs": "differ"}, "energy_over_that_at_5.0_Å_eV": {"rev-vdW-DF2": -0.01, "RPBE": -0.01, "BEEF-vdW": -0.01, "r²SCAN+rVV10": 0.0, "range": "0.01 eV, of values near zero", "signs": "too near zero to tell"}, "in_rev-vdW-DF2": {"move_off_the_site_Å": 0.04, "height_over_the_clean_face's_outermost_atoms_Å": -3.27, "nearest_neighbours_Å": {"Ni": [2.31, 2.35, 2.38, 2.42, 2.43, 2.43], "Si": [2.74, 2.76]}, "bader_charge_e": -0.04, "largest_move_of_a_film_atom_Å": 0.11, "it_and_its_neighbours_Å": "As 0.00 0.00 -3.27; Ni -2.30 -0.19 -3.31; Ni 1.61 -0.12 -1.56; Ni 1.63 -0.11 -5.00; Ni -1.02 2.19 -3.31; Ni -0.64 -1.58 -5.01; Ni -0.63 -1.59 -1.54; Si 0.59 2.05 -4.98; Si 0.59 2.08 -1.56"}}, {"site_under_the_outermost_atoms_Å": 5.0, "the_guest_lies": "in the site", "formation_energy_eV": {"rev-vdW-DF2": -0.12, "RPBE": 0.37, "BEEF-vdW": 0.02, "r²SCAN+rVV10": 0.06, "range": "0.49 eV, 344% of their mean size", "signs": "differ"}, "in_rev-vdW-DF2": {"move_off_the_site_Å": 0.04, "height_over_the_clean_face's_outermost_atoms_Å": -4.95, "nearest_neighbours_Å": {"Ni": [2.31, 2.35, 2.36, 2.4, 2.42, 2.42], "Si": [2.74, 2.74]}, "bader_charge_e": -0.05, "largest_move_of_a_film_atom_Å": 0.09, "it_and_its_neighbours_Å": "As 0.00 0.00 -4.95; Ni 0.01 2.31 -4.96; Ni 0.27 -1.61 -3.26; Ni 0.26 -1.61 -6.65; Ni -2.25 0.84 -4.96; Ni 1.53 0.77 -6.65; Ni 1.53 0.78 -3.25; Si -2.00 -0.75 -3.24; Si -2.00 -0.75 -6.67"}}], "doubts": ["Some of these results are doubtful; see the notes after them."], "notes_on_the_results": {"doubts": ["The state at 1.6 Å isn't the lowest that was found. A structure with one of the film's atoms moved by over 1.5 Å lies 0.16 eV lower, in rev-vdW-DF2 on the structures' mesh, and such structures weren't sought for themselves."]}, "run_times": ["rev-vdW-DF2 single points on a crystal at several volumes in VASP, 2 runs (2 to 8 atoms): 395 to 1,259 s each on 16 vCPUs (AMD EPYC).", "RPBE single points on a crystal at several volumes in VASP, 2 runs (2 to 8 atoms): 23 to 200 s each on 16 vCPUs (AMD EPYC).", "BEEF-vdW single points on a crystal at several volumes in VASP, 2 runs (2 to 8 atoms): 395 to 592 s each on 16 vCPUs (AMD EPYC).", "r²SCAN+rVV10 single points on a crystal at several volumes in VASP, 2 runs (2 to 8 atoms): 367 to 719 s each on 16 vCPUs (AMD EPYC).", "a search with the learned potential PET-MAD, 5 runs (56 atoms): 50 to 71 s each on 16 vCPUs (AMD EPYC).", "rev-vdW-DF2 relaxation of a slab in VASP, with the learned potential PET-MAD choosing the steps, 7 runs (56 atoms): 323 to 648 s each on 16 vCPUs (AMD EPYC, Intel Xeon).", "rev-vdW-DF2 single point on a slab in VASP, with Bader's charges by critic2, 5 runs (56 atoms): 396 to 677 s each on 16 vCPUs (AMD EPYC).", "RPBE, BEEF-vdW and r²SCAN+rVV10 single points on a slab in VASP, 5 runs (56 atoms): 1,530 to 2,694 s each on 16 vCPUs (AMD EPYC, Intel Xeon).", "rev-vdW-DF2 test for spin in VASP, 5 runs (56 atoms): 1,442 to 4,047 s each on 16 vCPUs (AMD EPYC, Intel Xeon).", "rev-vdW-DF2 relaxation of a molecule, and its single points in four functionals, in VASP, 2 runs (2 to 4 atoms): 132 to 254 s each on 16 vCPUs (AMD EPYC)."]}